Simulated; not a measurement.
{"formula": "La3Ni7Pd2", "space_group": "R-3m", "property": "plasma frequency and Fermi velocity", "method": {"name": "r²SCAN", "program": "The DFT code and BoltzTraP2 26.3.1", "known_error": "In our tests on 28 metals, its plasma frequencies missed the measured ones by 13% in the median and were mostly too high, most of all in the magnets Fe and FeSn, at 1.7 and 2.6 times the measured."}, "notes": ["BoltzTraP2 interpolated the bands from 826 irreducible k-points. The sums over the Fermi surface are at 300 K, without spin–orbit coupling. The plasma frequency is Drude's, unscreened. All electrons are taken to have one mean free path λ, which isn't calculated. Correlations that make electrons heavier are left out."], "values": {"plasma_frequency_eV": 2.27, "rms_fermi_velocity_1e5_m_per_s": 2.06, "resistivity_times_mean_free_path_1e-16_ohm_m2": 22.1, "lowest_plasma_frequency_eV": 1.9, "highest_plasma_frequency_eV": 2.43, "resistivity_times_mean_free_path_along_best_axis_1e-16_ohm_m2": 19.5, "resistivity_times_mean_free_path_along_worst_axis_1e-16_ohm_m2": 30.1}, "structure": {"cell": {"a": 5.096, "c": 25.5}, "sites": [["La", "3a", 0, 0, 0], ["La", "6c", 0, 0, 0.1378], ["Ni", "3b", 0, 0, 0.5], ["Ni", "18h", 0.1656, 0.8344, 0.4188], ["Pd", "6c", 0, 0, 0.3322]], "relaxed_in": "r²SCAN", "starting_structure": "a calculated one from the Alexandria database"}, "ground_state": {"method": "r²SCAN", "program": "dft", "energy_above_hull_meV_per_atom": 70, "magnetic_order": "none"}, "notes_on_the_results": {"notes": ["The plasma frequency is 2.43 eV in the ab plane and 1.90 along c, with a root mean square of 2.27. On their own k-mesh, these sums have 0.74 states per eV and atom at the Fermi level.", "The resistivity times λ is 19.5 × 10⁻¹⁶ Ω m² in the ab plane and 30.1 along c, with a harmonic mean of 22.1."]}, "run_times": {"this_property": ["r²SCAN single point with band energies (12 atoms, 256 k-points, bands at 58 k-points): 48 s on 4 vCPUs (Intel Xeon).", "r²SCAN single point with band energies, 7 runs (12 atoms, 256 k-points): from 18 s (bands at 290 k-points) to 43 s (bands at 320 k-points) on 16 vCPUs, summing to 3.2 min.", "BoltzTraP2, band interpolation and Boltzmann transport, 4 runs (12 atoms, 9 bands): from 5 s (58 irreducible k-points) to 9 s (826 irreducible k-points) on 4 vCPUs (AMD EPYC), summing to 27 s.", "Together these used 57 vCPU-minutes."]}}